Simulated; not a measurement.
{"material": "amorphous B₀.₆Ba₀.₄O₁.₁₁N₀.₁₂ on Si", "family": "amorphous insulators on silicon, germanium and other cubic channels", "design": {"channel": "Si", "host": "B", "guest": "Ba", "share": 0.4, "nitrogen": 0.1}, "what": "one cell of amorphous B₀.₆Ba₀.₄O₁.₁₁N₀.₁₂", "formula": "Ba20B30N6O56", "method": "Quenched from the melt with the learned potential PET-MAD, which also gave the vibrations, and relaxed with its cell in r²SCAN (our DFT code). The gap with vibrations is from one snapshot, so its difference from the gap at rest is noisy. A gap is at Γ. It passes over one filled level for every 20 anions, and up to as many empty ones that are spread over fewer than ten atoms. The optical permittivity is from r²SCAN in VASP.", "check_against_measurements": {"summary": "This method failed its check, against internal photoemission from one group on 12 channels and photoemission from seven groups on silicon. Between channels, a change in the insulator's conduction edge over the channel's valence edge was 0.68 eV off (root mean square), where 0.5 was allowed and predicting no change gives 0.70. A change of insulator was 0.69 eV off for electrons, against 0.64, and 0.87 for holes, against 0.92. Without silica, both were about twice as far off as predicting no change. Against internal photoemission, the conduction edges of insulators other than silica lay 0.5 eV too low on silicon, on average, and 0.5 eV too high on germanium. Barriers for holes were 0.7 eV too high on average, and Al₂O₃'s and HfO₂'s on silicon 0.9 to 2.3 eV too high. Nine of the alloy channels weren't compared, SiGe among them. The channel's gap, which the barrier for electrons subtracts, is unchecked, as are the density, the permittivity and the bonds.", "properties": {}}, "caveats": ["By our own rule, a cell is partly crystallised if its cations' strongest Bragg peak is over half a perfect crystal's. Glassy ones have 0.15 to 0.4 of it, and some lie between.", "The hybrid's gaps of these glasses can miss those of real films by about 2 eV either way. Silica's is 9.9 eV against a measured 8.9 (Afanas'ev and Stesmans, 2000)."], "quench_ps": 14.1, "partly_crystallised": false, "density_g_cm3": 3.712, "optical_permittivity_zz": 2.693, "gap_ev": {"r2scan": 4.131, "hse06": 5.128, "dielectric_dependent_pbe0": 6.996, "dielectric_dependent_pbe0_with_vibrations": 6.836}, "cations": {"B": {"anions_around": 2.667, "median_bond_angstrom": 1.356}, "Ba": {"anions_around": 7.0, "median_bond_angstrom": 2.796}}, "largest_force_left_ev_angstrom": 0.517, "structure_from_learned_potential": {"lattice_angstrom": [[12.599, 0.0, 0.0], [0.0, 12.599, 0.0], [0.0, 0.0, 12.599]], "sites_fractional": [["N", 0.1556, 0.9363, 0.5001], ["O", 0.1317, 0.5579, 0.7475], ["Ba", 0.0951, 0.1354, 0.2421], ["B", 0.6102, 0.8988, 0.4272], ["B", 0.4003, 0.3338, 0.8618], ["O", 0.6646, 0.5522, 0.8733], ["O", 0.0297, 0.2985, 0.3526], ["B", 0.4028, 0.5341, 0.5302], ["B", 0.335, 0.9972, 0.2387], ["O", 0.3257, 0.4516, 0.5541], ["B", 0.5536, 0.4158, 0.1995], ["O", 0.7734, 0.7061, 0.6089], ["Ba", 0.8743, 0.2967, 0.8266], ["B", 0.1088, 0.974, 0.9011], ["B", 0.7351, 0.2331, 0.5923], ["B", 0.0819, 0.4538, 0.732], ["Ba", 0.3321, 0.0373, 0.7848], ["O", 0.3062, 0.0243, 0.9977], ["B", 0.7881, 0.7344, 0.2216], ["O", 0.6726, 0.9737, 0.4703], ["O", 0.2025, 0.6917, 0.3238], ["O", 0.7366, 0.3883, 0.9613], ["Ba", 0.382, 0.8014, 0.3959], ["B", 0.5095, 0.7025, 0.1346], ["O", 0.9793, 0.2922, 0.1012], ["O", 0.883, 0.14, 0.1697], ["O", 0.541, 0.3446, 0.1314], ["B", 0.2569, 0.9279, 0.5532], ["O", 0.344, 0.2538, 0.8827], ["O", 0.2494, 0.4862, 0.0812], ["O", 0.2122, 0.3143, 0.3098], ["O", 0.5249, 0.9698, 0.798], ["O", 0.58, 0.8054, 0.474], ["O", 0.9122, 0.6078, 0.084], ["Ba", 0.9119, 0.4559, 0.2392], ["Ba", 0.7774, 0.7223, 0.9525], ["B", 0.9291, 0.1991, 0.0939], ["O", 0.7825, 0.8086, 0.1539], ["O", 0.4536, 0.7132, 0.2171], ["O", 0.5531, 0.92, 0.3311], ["O", 0.5653, 0.6927, 0.0518], ["B", 0.2718, 0.5605, 0.0091], ["Ba", 0.3324, 0.5119, 0.2666], ["Ba", 0.2199, 0.8243, 0.0568], ["N", 0.06, 0.6969, 0.1794], ["Ba", 0.1473, 0.5794, 0.5182], ["Ba", 0.4584, 0.1616, 0.0717], ["B", 0.1626, 0.5873, 0.8471], ["Ba", 0.0501, 0.2356, 0.5589], ["O", 0.1293, 0.0662, 0.7031], ["Ba", 0.1535, 0.338, 0.9875], ["O", 0.6776, 0.8949, 0.8861], ["O", 0.4606, 0.412, 0.8473], ["O", 0.0036, 0.045, 0.4181], ["O", 0.9686, 0.6975, 0.5661], ["B", 0.2938, 0.3012, 0.3837], ["B", 0.012, 0.0794, 0.9527], ["O", 0.5819, 0.0392, 0.9665], ["B", 0.9869, 0.6815, 0.0944], ["O", 0.6489, 0.2032, 0.5341], ["N", 0.1125, 0.0406, 0.0001], ["B", 0.3526, 0.7901, 0.6693], ["O", 0.3943, 0.3051, 0.356], ["O", 0.9635, 0.1571, 0.7223], ["O", 0.3651, 0.6066, 0.4594], ["O", 0.3403, 0.9933, 0.5395], ["O", 0.3262, 0.6513, 0.0225], ["O", 0.735, 0.2434, 0.6979], ["Ba", 0.7471, 0.0019, 0.0687], ["O", 0.2618, 0.2876, 0.491], ["B", 0.7795, 0.3627, 0.4703], ["B", 0.8707, 0.6981, 0.5875], ["B", 0.2214, 0.0815, 0.0311], ["Ba", 0.6433, 0.8782, 0.6606], ["O", 0.2432, 0.534, 0.8985], ["O", 0.6219, 0.066, 0.2266], ["B", 0.0181, 0.7205, 0.9062], ["Ba", 0.0619, 0.8517, 0.6926], ["O", 0.7868, 0.3579, 0.3636], ["B", 0.0367, 0.0868, 0.7538], ["O", 0.5557, 0.4925, 0.2641], ["B", 0.336, 0.3416, 0.5601], ["O", 0.9342, 0.1465, 0.9873], ["O", 0.2289, 0.1721, 0.0889], ["O", 0.1115, 0.4712, 0.3441], ["B", 0.5413, 0.0087, 0.2655], ["Ba", 0.6441, 0.5969, 0.4362], ["O", 0.4298, 0.7495, 0.7179], ["B", 0.0793, 0.9902, 0.4574], ["O", 0.7892, 0.6611, 0.2893], ["N", 0.2696, 0.8315, 0.6206], ["Ba", 0.7783, 0.1384, 0.3664], ["O", 0.4995, 0.5333, 0.5731], ["O", 0.0688, 0.4247, 0.6306], ["Ba", 0.583, 0.381, 0.6696], ["O", 0.9976, 0.7589, 0.0091], ["B", 0.6972, 0.4695, 0.9211], ["O", 0.1713, 0.8971, 0.8676], ["O", 0.9514, 0.7339, 0.8272], ["O", 0.0535, 0.4, 0.8202], ["B", 0.1125, 0.3644, 0.3398], ["B", 0.128, 0.6919, 0.2556], ["B", 0.5928, 0.9681, 0.8836], ["O", 0.8243, 0.2699, 0.5293], ["O", 0.1194, 0.6719, 0.9008], ["O", 0.405, 0.2863, 0.6169], ["Ba", 0.4672, 0.1434, 0.472], ["O", 0.2425, 0.9582, 0.2332], ["N", 0.0133, 0.0215, 0.8526], ["N", 0.4302, 0.0368, 0.2479], ["O", 0.7325, 0.438, 0.5301], ["Ba", 0.464, 0.6227, 0.8745]]}, "structure_after_r2scan": {"lattice_angstrom": [[11.862, -0.719, 0.53], [-0.719, 11.914, 0.113], [0.53, 0.113, 12.895]], "sites_fractional": [["N", 0.2804, 0.9395, 0.5136], ["O", 0.1134, 0.5286, 0.727], ["Ba", 0.059, 0.0716, 0.239], ["B", 0.6272, 0.934, 0.419], ["B", 0.4368, 0.3854, 0.8924], ["O", 0.6966, 0.5692, 0.9526], ["O", 0.9765, 0.2383, 0.3655], ["B", 0.3668, 0.5135, 0.4767], ["B", 0.3078, 0.9612, 0.228], ["O", 0.3294, 0.4293, 0.5571], ["B", 0.593, 0.4181, 0.2104], ["O", 0.7527, 0.7506, 0.713], ["Ba", 0.7939, 0.2503, 0.8291], ["B", 0.1081, 0.9946, 0.8724], ["B", 0.6708, 0.2493, 0.6029], ["B", 0.0543, 0.4135, 0.7214], ["Ba", 0.4026, 0.0952, 0.7938], ["O", 0.3153, 0.0571, 0.9937], ["B", 0.8536, 0.7717, 0.2317], ["O", 0.6658, 0.0373, 0.4525], ["O", 0.1557, 0.7164, 0.3413], ["O", 0.6598, 0.3572, 0.9727], ["Ba", 0.385, 0.7589, 0.3941], ["B", 0.5155, 0.7186, 0.147], ["O", 0.9554, 0.3144, 0.0945], ["O", 0.8645, 0.1389, 0.1757], ["O", 0.6801, 0.4048, 0.2572], ["B", 0.3609, 0.9086, 0.586], ["O", 0.3837, 0.2886, 0.913], ["O", 0.2785, 0.4819, 0.0298], ["O", 0.1734, 0.2676, 0.3148], ["O", 0.5216, 0.9329, 0.839], ["O", 0.6279, 0.8344, 0.4693], ["O", 0.9208, 0.6233, 0.0784], ["Ba", 0.9044, 0.4802, 0.2252], ["Ba", 0.8274, 0.7657, 0.9626], ["B", 0.9139, 0.206, 0.0954], ["O", 0.8695, 0.8566, 0.1699], ["O", 0.4229, 0.6884, 0.2009], ["O", 0.5675, 0.9276, 0.3238], ["O", 0.606, 0.7582, 0.095], ["B", 0.2984, 0.5585, 0.9511], ["Ba", 0.296, 0.476, 0.2254], ["Ba", 0.2709, 0.8388, 0.9973], ["N", 0.101, 0.6847, 0.1543], ["Ba", 0.0615, 0.5406, 0.4921], ["Ba", 0.4544, 0.1955, 0.0947], ["B", 0.1736, 0.5741, 0.8043], ["Ba", 0.0014, 0.1762, 0.5639], ["O", 0.9985, 0.9819, 0.6667], ["Ba", 0.1369, 0.3262, 0.9604], ["O", 0.6873, 0.9095, 0.9231], ["O", 0.4936, 0.4756, 0.8579], ["O", 0.1218, 0.024, 0.4269], ["O", 0.916, 0.6995, 0.5925], ["B", 0.2627, 0.2736, 0.3784], ["B", 0.9972, 0.0798, 0.9476], ["O", 0.5901, 0.0715, 0.963], ["B", 0.0242, 0.6803, 0.0755], ["O", 0.6019, 0.2737, 0.5287], ["N", 0.113, 0.0596, 0.9714], ["B", 0.4207, 0.7253, 0.6491], ["O", 0.3695, 0.2865, 0.3385], ["O", 0.8496, 0.0773, 0.7383], ["O", 0.2877, 0.5496, 0.4195], ["O", 0.4409, 0.9857, 0.6183], ["O", 0.3585, 0.6609, 0.9484], ["O", 0.6355, 0.1932, 0.6941], ["Ba", 0.7116, 0.9926, 0.1082], ["O", 0.2306, 0.2641, 0.4866], ["B", 0.7884, 0.4131, 0.543], ["B", 0.8386, 0.7222, 0.6597], ["B", 0.2163, 0.0988, 0.0247], ["Ba", 0.6647, 0.9621, 0.6578], ["O", 0.2442, 0.5173, 0.8568], ["O", 0.5882, 0.1117, 0.2409], ["B", 0.0582, 0.7153, 0.8772], ["Ba", 0.1098, 0.8186, 0.6647], ["O", 0.8428, 0.4493, 0.4495], ["B", 0.941, 0.0211, 0.7516], ["O", 0.5082, 0.4293, 0.1605], ["B", 0.2981, 0.3134, 0.5635], ["O", 0.9215, 0.1457, 0.9939], ["O", 0.2095, 0.1777, 0.0993], ["O", 0.074, 0.4267, 0.3207], ["B", 0.5222, 0.0169, 0.2747], ["Ba", 0.6955, 0.6335, 0.4681], ["O", 0.4893, 0.663, 0.6815], ["B", 0.2, 0.9823, 0.4693], ["O", 0.8342, 0.6903, 0.2965], ["N", 0.3482, 0.7881, 0.6122], ["Ba", 0.754, 0.2265, 0.359], ["O", 0.4776, 0.5581, 0.471], ["O", 0.0456, 0.3775, 0.6237], ["Ba", 0.5125, 0.431, 0.6527], ["O", 0.0612, 0.7472, 0.9819], ["B", 0.6744, 0.4637, 0.9644], ["O", 0.1868, 0.9407, 0.8231], ["O", 0.973, 0.725, 0.8212], ["O", 0.0112, 0.3574, 0.8099], ["B", 0.0679, 0.3141, 0.3365], ["B", 0.1268, 0.7053, 0.2493], ["B", 0.6, 0.9738, 0.9078], ["O", 0.7886, 0.2941, 0.5775], ["O", 0.1625, 0.6843, 0.8349], ["O", 0.3388, 0.2501, 0.634], ["Ba", 0.4458, 0.1401, 0.4676], ["O", 0.2143, 0.926, 0.193], ["N", 0.9904, 0.0151, 0.8534], ["N", 0.4026, 0.0012, 0.2644], ["O", 0.7279, 0.4771, 0.6071], ["Ba", 0.5577, 0.7072, 0.868]]}, "run_times": ["r²SCAN and HSE06 on the channel's crystal in our DFT code (8 atoms): 26 s on 16 vCPUs (Intel Xeon).", "melt, quench and vibrations of the glass with PET-MAD, 6 runs (112 atoms): 2,874 to 3,070 s each on 4 vCPUs (AMD EPYC).", "r²SCAN relaxation of the glass in our DFT code, 6 runs (112 atoms): 888 to 1,437 s each on 16 vCPUs (Intel Xeon).", "levels of the glass in our DFT code, once with HSE06 and twice with dielectric-dependent PBE0, 6 runs (112 atoms): 399 to 1,462 s each on 16 vCPUs (Intel Xeon).", "melt and quench of the insulator on the channel with PET-MAD, 10 runs (233 atoms): 581 to 1,545 s each on 16 vCPUs (AMD EPYC, Intel Xeon).", "r²SCAN relaxation of the stack in our DFT code, 10 runs (233 atoms): 150 to 557 s each on 16 vCPUs (AMD EPYC, Intel Xeon)."]}